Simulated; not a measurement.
{"formula": "Cu2CdO3", "space_group": "Pmmn", "property": "Bader charges", "method": {"name": "r²SCAN+U (U = 3 eV on Cu), with Bader's analysis of the density", "program": "our DFT code", "known_error": "In our tests on over 100 crystals, our DFT code's and VASP's mean charges of an element differed by 0.01 e in the median, and by about 0.3 e at most, in perchlorates, where our DFT code's match a calculation with all the electrons."}, "notes": ["A Bader charge is not an oxidation state: in a salt it's usually smaller, and in an alloy it also counts how the atoms share the space.", "Our own script averages the atoms' charges, and gives any maximum of the density on a bond between two like atoms of a non-metal or metalloid to those atoms.", "The remaining notes are on the crystal's structure and ground state.", "In our tests on ten oxides and oxychlorides of divalent Cu, the gap in r²SCAN with a U missed measured ones by 0.4 eV on average, and was from 1.0 too narrow to 0.4 too wide.", "r²SCAN+U can choose the wrong magnetic order, or give one to a crystal that really has none."], "structure": {"origin_choice": 2, "cell": {"a": 3.993, "b": 9.938, "c": 3.541}, "sites": [["Cu", "4e", 0.25, 0.5836, 0.1644], ["Cd", "2a", 0.25, 0.25, 0.3185], ["O", "2b", 0.25, 0.75, 0.4375], ["O", "4e", 0.25, 0.0801, 0.8759]], "relaxed_in": "r²SCAN+U (U = 3 eV on Cu)", "starting_structure": "a calculated one from the Materials Project"}, "values": {"mean_charges_e": {"Cu": 1.12, "Cd": 1.28, "O": -1.17}, "mean_basin_volumes_Å3": {"Cu": 10.6, "Cd": 14.1, "O": 11.7}}, "ground_state": {"method": "r²SCAN+U", "program": "our DFT code", "energy_above_hull_meV_per_atom": 37, "magnetic_order": "antiferromagnetic"}, "run_times": {"this_property": ["Our DFT code, r²SCAN+U single point with Bader charges (24 atoms, 144 k-points, spin-polarised): 43 s on 16 vCPUs (Intel Xeon)."]}}